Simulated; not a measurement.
{"formula": "Mn5CuAl6", "space_group": "Cmmm", "property": "magnetic ground state among collinear orders", "method": {"name": "r²SCAN", "program": "dft", "known_error": "On metals of V to Ni other than oxides and halides in our tests, it told rightly whether a magnet has a net moment or is an antiferromagnet in 82 of 96, made strong magnets' net moments 14% too large on average, and gave moments to 13 of 22 that have no magnetic order. Its competing phases and elements may have used any of our builds. Put on one zero, their energies agreed within 0.13 meV per atom in nine of ten, but about one magnetic run in fifty ended in another state."}, "notes": ["The moments are spins alone, and a site's is that within a sphere whose radius is about 0.4 of its atom's shortest bond.", "A label such as Mn1 counts that element's sites, in the structure's order.", "Moments that are too large can reverse the polarisation's sign, as they do in iron.", "In our tests r²SCAN made most magnetic metals' net moments too large, a few by over half. A weak moment can be several times too large, and even a large one may not be real.", "r²SCAN's large moments on Mn made several metals' volumes over 5% too large in our tests."], "caution": "Some of these results are doubtful; see the notes after them.", "values": {"magnetic_order": "ferrimagnetic", "kind_of_order_is_decided_in_this_method": true, "net_moment_μB_per_formula_unit": 2.83, "magnetisation_T": 0.2, "site_moments_μB": {"Mn1": 3.24, "Mn2": 3.08, "Mn3": -3.19, "Al1": -0.03}, "spin_polarisation_at_fermi_level_percent": -15, "list_of_orders": [{"order": "the ground state's order (spins opposed in none of the Mn3–Mn3 pairs at 2.76 Å, none of the Mn1–Mn2 pairs at 2.78 Å and all of the Mn2–Mn3 pairs at 3.54 Å)", "energy_meV_per_magnetic_atom": -69}, {"order": "spins opposed in none of the Mn3–Mn3 pairs at 2.76 Å, all of the Mn1–Mn2 pairs at 2.78 Å and none of the Mn2–Mn3 pairs at 3.54 Å", "energy_meV_per_magnetic_atom": -4.0}, {"order": "parallel spins", "energy_meV_per_magnetic_atom": 0}, {"order": "spins opposed in all of the Mn3–Mn3 pairs at 2.76 Å, half of the Mn1–Mn2 pairs at 2.78 Å and none of the Mn2–Mn3 pairs at 3.54 Å", "energy_meV_per_magnetic_atom": 60}]}, "structure": {"cell": {"a": 3.929, "b": 11.85, "c": 7.086}, "sites": [["Mn", "2a", 0, 0, 0], ["Mn", "4i", 0, 0.3346, 0], ["Mn", "4j", 0, 0.3316, 0.5], ["Cu", "2d", 0, 0, 0.5], ["Al", "4l", 0, 0.5, 0.2537], ["Al", "8n", 0, 0.167, 0.2504]], "relaxed_in": "r²SCAN", "starting_structure": "a calculated one from the Alexandria database"}, "ground_state": {"method": "r²SCAN", "program": "dft", "energy_above_hull_meV_per_atom": 11}, "notes_on_the_results": {"notes": ["By their coarse meshes of k-points, the list's energies can be several meV off.", "The polarisation is averaged over about 0.1 eV, and is negative since it favours the minority spin.", "The crystal's relaxation moved far from the starting structure.", "Spins are parallel out to 2.81 Å, and opposed in all of the Mn2–Mn3 pairs at 3.54 Å and in none of the Mn2–Mn2 pairs at 3.93 Å.", "This is the lowest state found from 43 collinear starts. The list's distances and energies, per Mn, are from rougher runs with fewer k-points, on one structure close to the final one. With the two compared states relaxed and with the full k-points, this state lies 68 meV per Mn below parallel spins. The list leaves out further states, from +75 up."]}}